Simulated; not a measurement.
{"formula": "Ca(SCN)2·2H2O", "space_group": "Pnma", "property": "orbital make-up of the electronic states", "method": {"name": "r²SCAN+rVV10, with Löwdin's projections of the states", "program": "our DFT code", "known_error": "In our tests on 61 crystals, our DFT code and VASP agreed within 0.05 eV on a centre and 1 point on a share nine times in ten, but another choice of orbitals often changes a share by 10 to 60% of itself, and typically moves a centre by 0.1 eV, or by 0.3 for an early metal's d and 0.7 for a metal's p."}, "notes": ["Our DFT code projects the states on free atoms' orbitals, made orthogonal by Löwdin's method, and our own script averages over energy, so counts and shares are approximate.", "A shell's centre is the mean energy of the middle 80% of its filled states, over all its element's atoms, and its marks are the means around their 10% and 90% points. Its count includes its share of the bonds, so a formally empty shell has one too.", "What a shell has below the lowest energy that is counted, as in the 2s bands of N, O and F, is left out, so its count can be short.", "Energies are from the valence-band top, and states are counted down to −12 eV. A shell may have gaps between its marks, so its centre is a mean and needn't be a level. Weight in a distant band can pull a mark far out, and the centre too.", "The shares of the highest filled and the lowest empty state are means over any states that are degenerate with them. Those within 0.3 eV can differ, since a flatter band nearby can outweigh that state.", "The rest of the states lies in shells that aren't named, such as most elements' outer s, or in no orbital, as between the atoms. Most metals' empty p shells aren't projected on, so their neighbours' counts and shares take in part of that weight.", "The empty d shell of Ca is projected on for the shares, and not for the counts.", "The d shell of Ca is wide enough to take in part of the neighbours' states, so its weight in the filled states can be too high.", "The remaining notes are on the crystal's structure and ground state.", "The gap in r²SCAN+rVV10 is typically 20 to 30% too narrow, by our tests."], "structure": {"cell": {"a": 12.594, "b": 7.725, "c": 7.245}, "sites": [["Ca", "4c", 0.0456, 0.25, 0.0387], ["C", "4c", 0.1135, 0.25, 0.5727], ["C", "4c", 0.3679, 0.25, 0.0826], ["O", "8d", 0.103, 0.5523, 0.0662], ["N", "4c", 0.0644, 0.25, 0.7101], ["N", "4c", 0.4268, 0.25, 0.2074], ["H", "8d", 0.124, 0.5836, 0.1921], ["H", "8d", 0.1664, 0.5793, -0.0069], ["S", "4c", 0.1872, 0.25, 0.3868], ["S", "4c", 0.2823, 0.25, 0.9128]], "relaxed_in": "r²SCAN+rVV10", "starting_structure": "a measured one from the Crystallography Open Database"}, "values": {"filled_shells": {"C 2p": {"electrons_per_atom": 2.1, "centre_eV": -3.96, "lower_mark_eV": -5.2, "upper_mark_eV": -3.3}, "O 2p": {"electrons_per_atom": 5.0, "centre_eV": -5.65, "lower_mark_eV": -8.8, "upper_mark_eV": -3.3}, "N 2p": {"electrons_per_atom": 3.7, "centre_eV": -3.35, "lower_mark_eV": -5.2, "upper_mark_eV": -0.6}, "H 1s": {"electrons_per_atom": 0.4, "centre_eV": -8.24, "lower_mark_eV": -8.9, "upper_mark_eV": -4.6}, "S 3p": {"electrons_per_atom": 4.4, "centre_eV": -2.19, "lower_mark_eV": -6.3, "upper_mark_eV": -0.3}}, "shares_within_0.3_eV_of_the_valence_band_top_percent": {"S 3p": 72, "N 2p": 25, "O 2p": 1, "Ca 3d": 1, "the rest": 1}, "shares_within_0.3_eV_of_the_conduction_band_bottom_percent": {"C 2p": 34, "Ca 3d": 21, "N 2p": 19, "S 3p": 6, "H 1s": 4, "O 2p": 1, "the rest": 15}, "shares_of_the_highest_filled_state_percent": {"S 3p": 72, "N 2p": 26, "O 2p": 1, "Ca 3d": 1, "the rest": 1}, "shares_of_the_lowest_empty_state_percent": {"C 2p": 35, "Ca 3d": 22, "N 2p": 19, "S 3p": 8, "H 1s": 4, "the rest": 13}}, "ground_state": {"method": "r²SCAN+rVV10", "program": "our DFT code", "energy_above_hull_meV_per_atom": 145, "magnetic_order": "none"}, "run_times": {"this_property": ["Our DFT code, r²SCAN+rVV10 single point with density of states, 2 runs (52 atoms, 48 k-points, 280-point k-mesh for the density of states): 85 s to 1.7 min each on 16 vCPUs (AMD EPYC).", "Of these, the runs added for the analysis of the shells (methods run: r²SCAN+rVV10) used 27 vCPU-minutes.", "Of these, the runs added for the analysis of the band edges (methods run: r²SCAN+rVV10) used 23 vCPU-minutes.", "A calculation may also rest on runs that weren't added for it."]}}